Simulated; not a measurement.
{"formula": "Y", "space_group": "P6_3/mmc", "property": "vacancy", "of": {"defect": "Y vacancy", "charge": 0}, "method": {"name": "r²SCAN supercell, relaxed in a fixed cell", "program": "dft", "known_error": "In 25 pure metals the vacancy's energy was 0.3 eV from the measured one on average and up to 1.1 eV off; no alloy or metallic compound was checked, and of magnetic compounds only two oxides, whose O vacancies were 0.3 and 0.9 eV too high."}, "notes": ["It is in a ferromagnetic supercell of 48 atoms that repeats every 11.8 Å.", "The remaining notes are on the crystal's structure and ground state.", "r²SCAN can give a metal moments that are too large, or that the real one lacks, and can choose the wrong order."], "caution": "The crystal's structure or ground state is in some doubt; see the notes after the results.", "values": {"formation_energy_with_its_atom_put_in_its_element_eV": 2.23, "the_same_with_no_atom_moved_eV": 2.28, "element_as": "hcp Y (space group P6_3/mmc, ferromagnetic in r²SCAN, unlike the real metal; the moments lower that metal by about 40 meV per Y atom)", "change_of_net_moment_muB": -1.0}, "structure": {"cell": {"a": 3.641, "c": 5.879}, "sites": [["Y", "2c", "1/3", "2/3", 0.25]], "relaxed_in": "r²SCAN", "starting_structure": "a measured one from the Crystallography Open Database"}, "ground_state": {"method": "r²SCAN", "program": "dft", "energy_above_hull_meV_per_atom": 0, "magnetic_order": "ferromagnetic"}, "notes_on_the_results": {"notes": ["Relaxing moves the nearest atoms: 12 Y by 0.01 Å inwards on average.", "A learned potential (PET-OMat) gave DFT its first guess, and found no other low minimum by pushing the atoms around this vacancy.", "The remaining notes are on the crystal's structure and ground state.", "Learned potentials relaxed some other structures of this formula and put them higher, and DFT didn't calculate them, so one may still be lower."]}, "run_times": {"this_property": ["The learned potential PET-OMat, relaxations of a supercell with a vacancy (47 atoms, 1 defect position): 31 s on 16 vCPUs (Intel Xeon).", "r²SCAN relaxation in a fixed cell, 2 runs (3×3×3 k-mesh, spin-polarised): 1.7 min (47 atoms, 4 steps) and 2.5 min (48 atoms, 3 steps) on 16 vCPUs (AMD EPYC).", "r²SCAN single point, 2 runs (2 atoms, spin-polarised): 8 s (648 k-points) and 14 s (3,000 k-points) on 4 vCPUs (AMD EPYC).", "r²SCAN single point, 2 runs (47 atoms, spin-polarised): 80 s (3×3×3 k-mesh) and 3.0 min (5×5×5 k-mesh) on 16 vCPUs (AMD EPYC).", "Together these used 2.4 vCPU-hours.", "Its runs, timed or not, include those on the perfect crystal, but not any shared ones behind its element's energy."]}}